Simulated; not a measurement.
{"formula": "YCo9Al2", "space_group": "P4/mbm", "property": "orbital make-up of the electronic states", "method": {"name": "r²SCAN, with Löwdin's projections of the states", "program": "our DFT code", "known_error": "In our tests on 61 crystals, our DFT code and VASP agreed within 0.05 eV on a centre and 1 point on a share nine times in ten, but another choice of orbitals often changes a share by 10 to 60% of itself, and typically moves a centre by 0.1 eV, or by 0.3 for an early metal's d and 0.7 for a metal's p."}, "notes": ["Our DFT code projects the states on free atoms' orbitals, made orthogonal by Löwdin's method, and our own script averages over energy, so counts and shares are approximate.", "A shell's centre is the mean energy of the middle 80% of its filled states, over all its element's atoms, and its marks are the means around their 10% and 90% points. Its count includes its share of the bonds, so a formally empty shell has one too.", "Energies are from the Fermi level, and states are counted down to −12 eV, or −17 for Y 4d and Al 3p. A shell may have gaps between its marks, so its centre is a mean and needn't be a level. Weight in a distant band can pull a mark far out, and the centre too.", "Densities of states are of both spins, and are converged to about 5%, except beside narrow peaks and in dips. Those at the Fermi level are averaged over about 0.1 eV, so beside a steep edge they take in its tail.", "The rest of the states lies in shells that aren't named, such as most elements' outer s, or in no orbital, as between the atoms. Most metals' empty p shells aren't projected on, so their neighbours' counts and shares take in part of that weight.", "The d shell of Y is wide enough to take in part of the neighbours' states, so its weight in the filled states and at the Fermi level can be too high.", "The remaining notes are on the crystal's structure and ground state.", "r²SCAN puts the magnetic metals Cr, Fe and Co too low in energy beside many of their compounds, so one that has been made can seem unstable, most of all where that element is among its competing phases.", "r²SCAN can give a metal moments that are too large, or that the real one lacks, and can choose the wrong order."], "structure": {"cell": {"a": 7.95, "c": 4.811}, "sites": [["Y", "2a", 0, 0, 0], ["Co", "2c", 0, 0.5, 0.5], ["Co", "8j", 0.0698, 0.2093, 0.5], ["Co", "8k", 0.1759, 0.6759, 0.2337], ["Al", "4g", 0.3798, 0.8798, 0]], "relaxed_in": "r²SCAN", "starting_structure": "a calculated one from the Alexandria database"}, "values": {"filled_shells": {"Y 4d": {"electrons_per_atom": 2.4, "centre_eV": -2.81, "lower_mark_eV": -5.8, "upper_mark_eV": -0.6}, "Co 3d": {"electrons_per_atom": 7.8, "centre_eV": -2.79, "lower_mark_eV": -4.8, "upper_mark_eV": -1.0}, "Al 3p": {"electrons_per_atom": 2.6, "centre_eV": -3.98, "lower_mark_eV": -7.0, "upper_mark_eV": -1.0}}, "states_at_the_fermi_level_per_eV_per_atom": 0.96, "mean_states_per_eV_per_atom_in_ranges_from_the_fermi_level": {"−1.5 to 0 eV": 0.82, "−0.3 to 0 eV": 0.8, "0 to 0.3 eV": 0.96, "0 to 1.5 eV": 0.96}, "shares_at_the_fermi_level_percent": {"Co 3d": 84, "Al 3p": 5, "Y 4d": 4, "the rest": 8}, "states_at_the_fermi_level_per_eV_per_atom_of_its_element": {"Y 4d": 0.42, "Co 3d": 1.07, "Al 3p": 0.27}}, "ground_state": {"method": "r²SCAN", "program": "our DFT code", "energy_above_hull_meV_per_atom": 49, "magnetic_order": "ferromagnetic"}, "notes_on_the_results": {"notes": ["Within 1.5 eV of the Fermi level the density of states, per eV and atom and averaged over about 0.1 eV, is highest (1.51) at the lower end of that range. Within 1.5 eV of the Fermi level it is lowest (0.49) at +1.30 eV."]}, "run_times": {"this_property": ["Our DFT code, r²SCAN single point with density of states (24 atoms, 200 k-points, 1,134-point k-mesh for the density of states, spin-polarised): 3.2 min on 16 vCPUs (Intel Xeon)."]}}